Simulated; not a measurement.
{"formula": "IrBiP", "space_group": "P2_1/c", "property": "effective masses", "method": {"name": "r²SCAN without spin–orbit coupling or phonons, as the bare bands' conductivity masses, averaged over each edge's carriers at 300 K", "program": "The DFT code and BoltzTraP2 26.3.1"}, "notes": ["A carrier's mass is the harmonic mean over directions.", "The distance to the next band is the least at one k-point, among the states within 0.1 eV of the edge.", "Coordinates of k are in the reciprocal axes of the conventional cell.", "The remaining notes are on the crystal's structure and ground state.", "Without spin–orbit coupling, the gap in r²SCAN of a compound of Pb, Bi or Po can be far wider than the real one, as it is in PbTe and Bi₂Te₃."], "caution": "Some of these results are doubtful; see the notes after them.", "values": {"electron_mass_mₑ": 0.31, "electron_masses_by_direction_mₑ": {"along b": 0.18, "at 16° from the normal to the bc plane": 0.39, "at 16° from c": 0.69}, "electron_density_of_states_mass_mₑ": 0.98, "effective_density_of_conduction_states_at_300_K_per_cm3": 2.4e+19, "conduction_bottom_at": "near k = (0.57, 0.45, −0.4)", "distance_to_the_next_conduction_band_eV": 0.0, "hole_mass_mₑ": 0.39, "hole_masses_by_direction_mₑ": {"at 3° from [10−1]": 0.22, "along b": 0.46, "at 3° from [101]": 1.1}, "hole_density_of_states_mass_mₑ": 0.97, "effective_density_of_valence_states_at_300_K_per_cm3": 2.4e+19, "valence_top_at": "near k = (0.39, 0, −0.38)", "distance_to_the_next_valence_band_eV": 0.29}, "structure": {"cell": {"a": 6.415, "b": 6.31, "c": 6.387, "beta": 112.63}, "sites": [["Ir", "4e", 0.1953, 0.0253, 0.2001], ["Bi", "4e", 0.3444, 0.6243, 0.1426], ["P", "4e", 0.1435, 0.14, 0.8321]], "relaxed_in": "r²SCAN", "starting_structure": "a calculated one from the Open Quantum Materials Database"}, "ground_state": {"method": "r²SCAN", "program": "dft", "energy_above_hull_meV_per_atom": 9, "magnetic_order": "none"}, "notes_on_the_results": {"notes": ["The gap of these bands, 0.22 eV, is well under HSE06's with spin–orbit coupling, 0.44, so a light band's mass is probably too light."], "on_the_method": {"known_error": "These bands' gap is far from HSE06's, which our tests don't cover, and a light band's mass can then be off by a factor of two or more."}}, "run_times": {"this_property": ["r²SCAN single point with band energies, 6 runs (12 atoms, 96 k-points): from 11 s (bands at 57 k-points) to 18 s (bands at 320 k-points) on 16 vCPUs (AMD EPYC), summing to 88 s.", "r²SCAN single point with band energies (12 atoms, 96 k-points, bands at 2 k-points): 13 s on 4 vCPUs (AMD EPYC).", "BoltzTraP2, band interpolation and Boltzmann transport (12 atoms, 5 bands, 624 irreducible k-points): 36 s on 4 vCPUs (AMD EPYC).", "Together these used 27 vCPU-minutes."]}}